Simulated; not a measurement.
{"formula": "Sr2CaSnSe4", "space_group": "P2/m", "property": "Bader charges", "method": {"name": "r²SCAN+rVV10, with Bader's analysis of the density", "program": "our DFT code", "known_error": "In our tests on over 100 crystals, our DFT code's and VASP's mean charges of an element differed by 0.01 e in the median, and by about 0.3 e at most, in perchlorates, where our DFT code's match a calculation with all the electrons."}, "notes": ["Sites are numbered by element in the order of the structure's list, and are given only where an element's atoms differ by 0.05 e or more.", "A Bader charge is not an oxidation state: in a salt it's usually smaller, and in an alloy it also counts how the atoms share the space.", "Our own script averages the atoms' charges, and gives any maximum of the density on a bond between two like atoms of a non-metal or metalloid to those atoms.", "The values leave out spin–orbit coupling.", "The remaining notes are on the crystal's structure and ground state.", "The gap in r²SCAN+rVV10 is typically 20 to 30% too narrow, by our tests."], "values": {"mean_charges_e": {"Sr": 1.49, "Ca": 1.51, "Sn": 0.96, "Se": -1.36}, "charges_of_unlike_sites_e": {"Se1": -1.41, "Se2": -1.32}, "mean_basin_volumes_Å3": {"Sr": 19.3, "Ca": 14.3, "Sn": 24.0, "Se": 37.9}}, "structure": {"cell": {"a": 7.47, "b": 4.32, "c": 7.512, "beta": 109.41}, "sites": [["Sr", "1a", 0, 0, 0], ["Sr", "1f", 0, 0.5, 0.5], ["Ca", "1e", 0.5, 0.5, 0], ["Sn", "1g", 0.5, 0, 0.5], ["Se", "2m", 0.2611, 0, 0.7567], ["Se", "2n", 0.2586, 0.5, 0.2489]], "relaxed_in": "r²SCAN+rVV10", "starting_structure": "a calculated one from the Alexandria database"}, "ground_state": {"method": "r²SCAN+rVV10", "program": "our DFT code", "energy_above_hull_meV_per_atom": 43, "magnetic_order": "none"}, "run_times": {"this_property": ["Our DFT code, r²SCAN+rVV10 single point with Bader charges (8 atoms, 168 k-points): 28 s on 4 vCPUs (AMD EPYC)."]}}